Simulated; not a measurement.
{"formula": "C38H30Ge2O2Pt", "space_group": "P-1", "property": "effective masses", "method": {"name": "r²SCAN+rVV10 without spin–orbit coupling or phonons, as the bare bands' conductivity masses, averaged over each edge's carriers at 300 K", "program": "The DFT code and BoltzTraP2 26.3.1"}, "notes": ["A carrier's mass is the harmonic mean over directions.", "The distance to the next band is the least at one k-point, among the states within 0.1 eV of the edge.", "A density-of-states mass gives the effective density of states at 300 K, and can lie under the conductivity mass where a band isn't parabolic.", "Spin–orbit coupling on its heavy atoms can change the masses markedly.", "Values are capped at 50 mₑ. A heavier mass is only rough, and the interpolation's noise can make it far too light.", "Coordinates of k are in the reciprocal axes of the conventional cell."], "caution": "The crystal's structure or ground state is in some doubt; see the notes after the results.", "values": {"electron_mass_mₑ": 23, "electron_masses_by_direction_mₑ": {"at 12° from a": 11, "at 16° from [1−10]": 33, "at 3° from the normal to the ab plane": "over 50"}, "electron_density_of_states_mass_mₑ": 9.2, "effective_density_of_conduction_states_at_300_K_per_cm3": 7e+20, "conduction_bottom_at": "zone-boundary point k = (0, 0.5, 0.5)", "distance_to_the_next_conduction_band_eV": 1.49, "hole_mass_mₑ": 9.7, "hole_masses_by_direction_mₑ": {"at 4° from [01−1]": 5.2, "at 23° from [1−10]": 13, "at 22° from a": 24}, "hole_density_of_states_mass_mₑ": 5.7, "effective_density_of_valence_states_at_300_K_per_cm3": 3.4e+20, "valence_top_at": "zone-boundary point k = (0.5, 0.5, 0.5)", "distance_to_the_next_valence_band_eV": 0.82}, "structure": {"cell": {"a": 8.37, "b": 9.33, "c": 11.227, "alpha": 72.99, "beta": 78.11, "gamma": 66.16}, "sites": [["Pt", "1a", 0, 0, 0], ["Ge", "2i", 0.1756, 0.0985, 0.8065], ["H", "2i", -0.0181, 0.4205, 0.8875], ["H", "2i", 0.0343, 0.3884, 0.5877], ["H", "2i", 0.0243, 0.0684, 0.2541], ["H", "2i", 0.0657, 0.6462, 0.8815], ["H", "2i", 0.1833, 0.5418, 0.5611], ["H", "2i", 0.1517, 0.3954, 0.3079], ["H", "2i", 0.2375, 0.9991, 0.4014], ["H", "2i", 0.2276, 0.3299, 0.0988], ["H", "2i", 0.3199, 0.7322, 0.5548], ["H", "2i", 0.3518, 0.959, 0.5809], ["H", "2i", 0.3671, 0.6391, 0.798], ["H", "2i", 0.3634, 0.2502, 0.4678], ["H", "2i", 0.4206, 0.5922, 0.2872], ["H", "2i", 0.4971, 0.1809, 0.7194], ["H", "2i", 0.4913, 0.8774, 0.949], ["C", "2i", 0.0208, 0.1553, 0.6776], ["C", "2i", 0.0251, 0.6967, 0.4098], ["C", "2i", 0.058, 0.9521, 0.3209], ["C", "2i", 0.1136, 0.4157, 0.8495], ["C", "2i", 0.147, 0.6569, 0.4933], ["C", "2i", 0.1608, 0.5438, 0.8464], ["C", "2i", 0.1793, 0.913, 0.4041], ["C", "2i", 0.1804, 0.7944, 0.0352], ["C", "2i", 0.2246, 0.7647, 0.49], ["C", "2i", 0.2335, 0.2826, 0.8046], ["C", "2i", 0.2767, 0.3039, 0.2868], ["C", "2i", 0.3291, 0.5406, 0.7989], ["C", "2i", 0.3183, 0.2667, 0.17], ["C", "2i", 0.4, 0.9326, 0.7683], ["C", "2i", 0.4013, 0.2823, 0.7552], ["C", "2i", 0.3955, 0.2224, 0.3763], ["C", "2i", 0.444, 0.8955, 0.6512], ["C", "2i", 0.4487, 0.4104, 0.7519], ["C", "2i", 0.4786, 0.1493, 0.1429], ["O", "2i", 0.2877, 0.6695, 0.0565]], "relaxed_in": "r²SCAN+rVV10", "starting_structure": "a measured one from the Crystallography Open Database"}, "ground_state": {"method": "r²SCAN+rVV10", "program": "dft", "energy_above_hull_meV_per_atom": 223, "magnetic_order": "none"}, "notes_on_the_results": {"notes": ["Electrons, whose edge lies at the zone-boundary point k = (0, 0.5, 0.5): 10.6 mₑ at 12° from a, 33.1 at 16° from [1−10] and 140 at 3° from the normal to the ab plane, with a harmonic mean of 22.9. Their density-of-states mass, with all bands and valleys, is 9.22 mₑ. At the edge's own wavevector, the next band lies 1.65 eV higher. Among the states within 0.1 eV of the edge, that vertical distance falls to about 1.49 eV.", "The remaining notes are on the crystal's structure and ground state.", "Its volume ends 7% smaller than in the measured structure from which it began. The calculation leaves out thermal and zero-point expansion.", "In our tests on crystals of molecules, so narrow a gap in r²SCAN+rVV10 was typically 25 to 40% narrower than HSE06's."], "on_the_method": {"known_error": "We have no test on crystals of molecules or on bands as narrow as its electrons' and holes', whose masses depend strongly on the functional, and whose real carriers often hop as small polarons."}}, "run_times": {"this_property": ["r²SCAN+rVV10 single point with band energies, 4 runs (73 atoms, 18 k-points): from 17 s (bands at 38 k-points) to 4.0 min (bands at 320 k-points) on 16 vCPUs, summing to 5.8 min.", "BoltzTraP2, band interpolation and Boltzmann transport (73 atoms, 2 bands, 246 irreducible k-points): 2 s on 4 vCPUs (AMD EPYC).", "Together these used 93 vCPU-minutes."]}}